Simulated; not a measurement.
{"formula": "Ti3Ir", "space_group": "Pm-3n", "property": "a calculation that gave no result", "of": {"calculation": "the phonons' Boltzmann equation", "settings": {"functional": "r2SCAN", "temperature": 300, "grain": 100}}, "method": {"name": "the phonons' Boltzmann equation, for the crystal as relaxed in r²SCAN", "program": "dft"}, "caution": "The crystal's structure or ground state is in some doubt; see the notes after the results.", "structure": {"cell": {"a": 5.004}, "sites": [["Ti", "6c", 0.25, 0, 0.5], ["Ir", "2a", 0, 0, 0]], "relaxed_in": "r²SCAN", "starting_structure": "a measured one from the Crystallography Open Database"}, "ground_state": {"method": "r²SCAN", "program": "dft", "energy_above_hull_meV_per_atom": 0, "magnetic_order": "ferrimagnetic", "kind_of_order_is_decided_in_this_method": false}, "notes_on_the_results": {"notes": ["The conductivity isn't settled, since in 20 of the 31 pairs of displaced supercells the electrons settled with other magnetic moments than the crystal's at rest. The supercells have other k-points and another smearing than the ground state, which can change a metal's moments too.", "The remaining notes are on the crystal's structure and ground state.", "The magnetic order is undecided, since the lowest states are too close to rank with confidence. DFT often gives a metal weak moments that the real one lacks, so this one's may not be real."]}, "run_times": {"this_calculation": ["Drawing of randomly displaced supercells: 1 s on 4 vCPUs (AMD EPYC).", "r²SCAN single point, 65 runs (spin-polarised): from 41 s (24 atoms, 48 k-points) to 8.8 min (40 atoms, 36 k-points) on 16 vCPUs, summing to 3.1 h.", "r²SCAN single point (40 atoms, 36 k-points, spin-polarised): 8.0 min on 32 vCPUs (AMD EPYC).", "r²SCAN single point, with its SCF unconverged (40 atoms, 36 k-points, spin-polarised): 15 min on 16 vCPUs (AMD EPYC).", "Together these used 58 vCPU-hours."]}}